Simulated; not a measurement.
{"formula": "MgHf4GaC2", "space_group": "P-6m2", "property": "orbital make-up of the electronic states", "method": {"name": "r²SCAN, with Löwdin's projections of the states", "program": "our DFT code", "known_error": "In our tests on 61 crystals, our DFT code and VASP agreed within 0.05 eV on a centre and 1 point on a share nine times in ten, but another choice of orbitals often changes a share by 10 to 60% of itself, and typically moves a centre by 0.1 eV, or by 0.3 for an early metal's d and 0.7 for a metal's p."}, "notes": ["Our DFT code projects the states on free atoms' orbitals, made orthogonal by Löwdin's method, and our own script averages over energy, so counts and shares are approximate.", "A shell's centre is the mean energy of the middle 80% of its filled states, over all its element's atoms, and its marks are the means around their 10% and 90% points. Its count includes its share of the bonds, so a formally empty shell has one too.", "Energies are from the Fermi level, and states are counted down to −17 eV. A shell may have gaps between its marks, so its centre is a mean and needn't be a level. Weight in a distant band can pull a mark far out, and the centre too.", "Densities of states are of both spins, and are converged to about 5%, except beside narrow peaks and in dips. Those at the Fermi level are averaged over about 0.1 eV, so beside a steep edge they take in its tail.", "The rest of the states lies in shells that aren't named, such as most elements' outer s, or in no orbital, as between the atoms. Most metals' empty p shells aren't projected on, so their neighbours' counts and shares take in part of that weight.", "These states are calculated without spin–orbit coupling, which would split Hf 5d."], "structure": {"cell": {"a": 3.277, "c": 14.814}, "sites": [["Mg", "1a", 0, 0, 0], ["Hf", "2g", 0, 0, 0.3481], ["Hf", "2h", "1/3", "2/3", 0.1806], ["Ga", "1d", "1/3", "2/3", 0.5], ["C", "2i", "2/3", "1/3", 0.2642]], "relaxed_in": "r²SCAN", "starting_structure": "a calculated one from the Open Quantum Materials Database"}, "values": {"filled_shells": {"Hf 5d": {"electrons_per_atom": 2.9, "centre_eV": -2.51, "lower_mark_eV": null, "upper_mark_eV": -0.4}, "Ga 4s": {"electrons_per_atom": 1.2, "centre_eV": -5.86, "lower_mark_eV": -8.1, "upper_mark_eV": -2.8}, "Ga 4p": {"electrons_per_atom": 2.2, "centre_eV": -2.17, "lower_mark_eV": -6.5, "upper_mark_eV": -0.7}, "C 2p": {"electrons_per_atom": 3.3, "centre_eV": -3.51, "lower_mark_eV": -5.1, "upper_mark_eV": -2.2}}, "states_at_the_fermi_level_per_eV_per_atom": 0.39, "mean_states_per_eV_per_atom_in_ranges_from_the_fermi_level": {"−1.5 to 0 eV": 0.64, "−0.3 to 0 eV": 0.59, "0 to 0.3 eV": 0.35, "0 to 1.5 eV": 0.33}, "shares_at_the_fermi_level_percent": {"Hf 5d": 73, "Ga 4p": 6, "C 2p": 4, "Ga 4s": 1, "the rest": 16}, "states_at_the_fermi_level_per_eV_per_atom_of_its_element": {"Hf 5d": 0.57, "Ga 4s": 0.025, "Ga 4p": 0.19, "C 2p": 0.07}}, "ground_state": {"method": "r²SCAN", "program": "our DFT code", "energy_above_hull_meV_per_atom": 70, "magnetic_order": "none"}, "notes_on_the_results": {"notes": ["Part of Hf 5d lies far down, among the s bands, which pull its lower mark down to −7.6 eV, so that isn't given as a value.", "Within 1.5 eV of the Fermi level the density of states, per eV and atom and averaged over about 0.1 eV, is highest (0.95) at −1.40 eV. It stays above half of that from −1.63 to −0.08 eV, which reaches beyond those 1.5 eV. Within 1.5 eV of the Fermi level it is lowest (0.26) at +1.05 eV."]}, "run_times": {"this_property": ["Our DFT code, r²SCAN single point with density of states (8 atoms, 432 k-points, 2,645-point k-mesh for the density of states): 1.8 min on 4 vCPUs (Intel Xeon)."]}}